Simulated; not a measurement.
{"formula": "La8RuAl2", "space_group": "C2/m", "property": "relaxed structure and formation energy", "method": {"name": "r²SCAN", "program": "dft", "known_error": "On alloys and other crystals with few anions or none in our tests, it missed measured formation enthalpies by 0.05 eV per atom and volumes by 1.5% on average. Its competing phases and elements may have used any of our builds. Put on one zero, their energies agreed within 0.13 meV per atom in nine of ten, but about one magnetic run in fifty ended in another state."}, "notes": ["The hull is built from a list of measured and predicted phases of these elements, in the same method. Most of those were relaxed by a learned potential and then loosely by DFT, which in a few left the potential's cell as it was.", "In our tests the cohesive energies of 22 transition metals missed by 0.4 eV per atom on average, and a compound carries its elements' errors in proportion.", "The states at the Fermi level are averaged over about 0.1 eV.", "A label such as La1 counts that element's sites, in the structure's order.", "The formation energy is relative to double hcp La, hcp Ru and fcc Al.", "Our list of phases has no other structure of this formula, so none was compared."], "values": {"formation_energy_eV_per_atom": -0.251, "energy_above_hull_meV_per_atom": 39, "cohesive_energy_eV_per_atom": 4.34, "band_gap_eV": 0.0, "states_at_fermi_level_per_eV_per_atom": 0.8, "unenhanced_sommerfeld_coefficient_mJ_per_K2_per_mol_of_atoms": 1.89, "density_g_per_cm3": 6.29, "volume_Å3_per_atom": 30.39, "magnetic_order": "none", "dimensions_of_bonding": 3, "is_polar": false, "nearest_neighbours_Å": {"La–Ru": 2.72, "La–La": 3.1, "La–Al": 3.33}, "neighbours": {"La1": "1 Ru at 2.72 Å, 7 La at 3.30 to 3.90 Å and 2 Al at 3.43 Å", "La2": "1 Ru at 3.04 Å, 7 La at 3.23 to 3.87 Å and 3 Al (2 at 3.33 and 1 at 3.40 Å)", "La3": "8 La at 3.23 to 4.06 Å and 4 Al (1 at 3.34, 2 at 3.39 and 1 at 3.75 Å)", "La4": "8 La (3 at 3.10 to 3.30 and 5 at 3.74 to 4.06 Å), 2 Ru at 3.16 Å and 2 Al at 3.50 and 3.77 Å", "Ru": "8 La (2 at 2.72, 2 at 3.04 and 4 at 3.16 Å) [distorted cube]", "Al": "11 La at 3.33 to 3.77 Å"}, "lowest_mixture_of_other_formulas": [{"formula": "La4Ru", "space_group": "I4_1/amd", "share_of_atoms": 0.455, "formation_energy_eV_per_atom": -0.244, "structure_is_from": "Alexandria"}, {"formula": "La3Al", "space_group": "P6_3/mmc", "share_of_atoms": 0.364, "formation_energy_eV_per_atom": -0.259, "structure_is_from": "the Materials Project"}, {"formula": "LaAl", "space_group": "Cmcm", "share_of_atoms": 0.182, "formation_energy_eV_per_atom": -0.466, "structure_is_from": "the Materials Project"}], "energy_above_that_mixture_meV_per_atom": 39}, "structure": {"cell": {"a": 18.664, "b": 5.504, "c": 6.978, "beta": 111.14}, "sites": [["La", "4i", 0.0929, 0, 0.4027], ["La", "4i", 0.15, 0, 0.9225], ["La", "4i", 0.2888, 0, 0.7482], ["La", "4i", 0.4954, 0, 0.2174], ["Ru", "2a", 0, 0, 0], ["Al", "4i", 0.3237, 0, 0.3116]], "relaxed_in": "r²SCAN", "before_relaxation": {"source": "a calculated one from the Alexandria database", "space_group": "C2/m", "cell": {"a": 18.5, "b": 5.492, "c": 7.003, "beta": 110.63}, "sites": [["La", "4i", 0.0937, 0, 0.409], ["La", "4i", 0.151, 0, 0.9278], ["La", "4i", 0.2905, 0, 0.7411], ["La", "4i", 0.4933, 0, 0.2174], ["Ru", "2a", 0, 0, 0], ["Al", "4i", 0.3234, 0, 0.3087]]}}, "notes_on_the_results": {"notes": ["DFT reaches this structure both by itself and after a learned potential has taken the relaxation's first steps. No distortion of lower symmetry was looked for, except any that an order of spins or orbitals brings, so the crystal may be unstable against one.", "No lower state came from starting with parallel or opposed spins."]}, "run_times": {"relaxation_and_ground_state": ["The learned potential PET-MAD, first guess at the structure, which DFT may not use (11 atoms): 12 s on 4 vCPUs (AMD EPYC).", "r²SCAN single point, 3 runs (11 atoms): from 20 s (120 k-points, light settings) to 40 s (36 k-points, spin-polarised) on 4 vCPUs (AMD EPYC), summing to 93 s.", "r²SCAN single point, 10 runs (11 atoms): from 13 s to 24 s (both of those: 120 k-points, spin-polarised, light settings) on 16 vCPUs (AMD EPYC), summing to 2.8 min.", "r²SCAN relaxation, 2 runs (11 atoms): 11 s (48 k-points, 5 steps) and 37 s (144 k-points, 9 steps) on 16 vCPUs (AMD EPYC).", "r²SCAN single point with band energies (11 atoms, 144 k-points, bands at 204 k-points): 31 s on 16 vCPUs (AMD EPYC).", "Together these used 73 vCPU-minutes."]}}